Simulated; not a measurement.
{"formula": "Pb2ZrTiO6", "space_group": "R3m", "property": "a dopant's or impurity's charge states, levels and formation energy", "of": {"defect": "Nb on Ti's site"}, "series": ["Guests on Ti's site in Pb2ZrTiO6 (R3m)", "Nb on Ti's site in different crystals"], "results": {"r²SCAN": {"method": {"name": "r²SCAN supercell at one k-point, searched from several starting structures in PBEsol, corrected for its size, and set against HSE06's band edges, with the energies of the states that are stable or nearly so from a larger supercell of 130 atoms", "program": "VASP 6.6.1 for the supercells and the alignment of the band edges, and our DFT code for the host's permittivities, gap in HSE06 and competing phases, with our own scripts for the search, the relaxations and the size correction", "known_error": "As it's run here, against 33 measured levels of 4d and 5d metals on a site (21 in Si or Ge), this method was 0.18 eV off on average, or 14% of the gap (35% at worst), and mostly too high, where guessing mid-gap is 26% off. Any that it didn't find in the gap (5) count as at its edge. That passed our mark. As it's run here, 16 levels of single donors were 0.12 eV from measured ones on average, or 39% of their mean depth. It gave no value for 4 more, which may be the harder ones. The tests of the method as it's run here weren't blind: the calculation, and our rules for which values count, were refined after results on those cases had been seen, though nothing was fitted to them. With earlier builds and no larger supercell, a blind test missed our pass mark on 20 donors, whose depths were 0.15 eV from measured ones on average (75% of the mean depth). Formation energies were checked only for 8 interstitial 3d metals in Si, and were 0.43 eV (16%) from measured ones on average, and mostly too low.", "formation_energies": "They are VASP's, all raised by 0.13 eV, which is our DFT code's difference from it on single points at a charge of +1, each with its own elements. That is because VASP's PAW files here are lighter."}, "values": {"host_band_gap_in_HSE06_eV": 3.88, "stable_charges": [1], "further_charges_may_be_stable": true, "transition_levels": [], "formation_energy_with_fermi_level_at_valence_band_top_eV": {"+1": -2.32}, "formation_energy_with_fermi_level_in_mid_gap_eV": -0.38, "growth_for_these_energies": {"favours_the_defect": "most", "chemical_potentials_from_elements_at_0_K_eV": {"Nb": -4.46, "Ti": -5.26}, "in_equilibrium_with": ["the phases into which the crystal would decompose, in its place", "elemental Pb", "solid PbO from the Materials Project", "solid Pb₁₄Nb₁₀O₃₉ from the Materials Project", "solid PbTiO₃ from the Materials Project"]}}, "bader_charges": {"method": "Bader's partition of r²SCAN's density in our DFT code, on VASP's structures and spins, in units of e. They are usually much smaller than formal charges.", "by_the_cell's_charge": {"+1": {"guest": 2.89, "atom_that_it_replaces": 2.35, "nearest_neighbours": [{"element": "O", "count": 6, "mean_charge": -1.29, "in_the_perfect_crystal": -1.3}]}}}, "second_code": {"method": "Our DFT code repeated the stable states in r²SCAN as single points on VASP's structures and spins, with its own PAW files and its own energies of the elements. It then searched each for a lower electronic state, with the spin free and the atoms held. The structures, the band edges, any change in a larger supercell and any hydrogen-like estimate are taken from the first calculation, so those aren't checked. For a localised carrier only the closed shell at its structure was repeated, since its energy is taken from that.", "formation_energy_from_the_elements_in_mid_gap": {"VASP_eV": 0.29, "dft_eV": 0.42, "difference_as_percent": 43.3}, "search_by_charge": {"+1": "It found no state more than 0.05 eV lower."}}}, "HSE06": {"method": {"name": "HSE06 supercell at one k-point, with the atoms relaxed from where r²SCAN left them after a search in PBEsol, and corrected for its size, with r²SCAN's changes of energy in a larger supercell of 130 atoms", "program": "Our DFT code, after the semilocal runs in VASP 6.6.1, with our own scripts for the search, the relaxations and the size correction", "known_error": "As it's run here, against 33 measured levels of 4d and 5d metals on a site (21 in Si or Ge), this method was 0.12 eV off on average, or 10% of the gap (32% at worst), and mostly too high, where guessing mid-gap is 26% off. Any that it didn't find in the gap (6) count as at its edge. That passed our mark. As it's run here, 19 levels of single donors were 0.10 eV from measured ones on average, or 32% of their mean depth. It gave no value for 1 more, which may be the harder ones. The tests of the method as it's run here weren't blind: the calculation, and our rules for which values count, were refined after results on those cases had been seen, though nothing was fitted to them. With an earlier build of VASP, no larger supercell and the atoms held, a blind test missed our pass mark on 20 donors, whose depths were 0.13 eV from measured ones on average (59% of the mean depth)."}, "values": {"host_band_gap_eV": 3.92, "stable_charges": null, "transition_levels": [{"charges": "+1/0", "above_valence_band_eV": null, "below_conduction_band_eV": null}]}}, "DD-RSH-CAM": {"method": {"name": "DD-RSH-CAM supercell at one k-point, with the atoms relaxed from where r²SCAN left them after a search in PBEsol, and corrected for its size, with r²SCAN's changes of energy in a larger supercell of 130 atoms", "program": "Our DFT code, after the semilocal runs in VASP 6.6.1, with our own scripts for the search, the relaxations and the size correction", "known_error": "As it's run here, against 31 measured levels of 4d and 5d metals on a site (21 in Si or Ge), this method was 0.17 eV off on average, or 13% of the gap (32% at worst), and mostly too high, where guessing mid-gap is 25% off. Any that it didn't find in the gap (6) count as at its edge. That passed our mark. It gave no value for 2 more. As it's run here, 20 levels of single donors were 0.15 eV from measured ones on average, or 50% of their mean depth, and mostly too deep. The tests of the method as it's run here weren't blind: the calculation, and our rules for which values count, were refined after results on those cases had been seen, though nothing was fitted to them. With an earlier build of VASP, no larger supercell and the atoms held, a blind test missed our pass mark on 17 donors, whose depths were 0.19 eV from measured ones on average (79% of the mean depth)."}, "values": {"host_band_gap_eV": 4.42, "stable_charges": null, "transition_levels": [{"charges": "+1/0", "above_valence_band_eV": null, "below_conduction_band_eV": null}]}}}, "agreement": "This defect has settled charges or levels only in r²SCAN, so no other functional confirms them.", "formation_energy_from_the_elements_in_mid_gap": {"about": "The guest comes from its element at 0 K, and any atom that it replaces returns to its own, so no compound limits their chemical potentials. The Fermi level is in the middle of HSE06's gap, and each method has its own lowest charge there. The elements have r²SCAN's structures and magnetic orders in each method, but for weak moments and moves worth under 0.05 eV, and any change that r²SCAN found in a larger supercell is added in each. Unless it's noted otherwise, the r²SCAN and rev-vdW-DF2 values are VASP's, shifted by our DFT code's difference from it on single points in r²SCAN. The HSE06 value comes from the same code and supercells as its levels, with no dispersion forces. The rev-vdW-DF2 value comes from single points in VASP on r²SCAN's structures and spins, at each charge within 0.5 eV of the lowest in r²SCAN. HSE06's and rev-vdW-DF2's formation energies haven't been checked against measurements. HSE06's value rests on elemental Nb and Ti, and a hybrid is poorly suited to a metal with partly filled d bands.", "r²SCAN": {"program": "VASP, shifted towards our DFT code", "charge": 1, "energy_eV": 0.42}, "HSE06": {"program": "our DFT code", "charge": 1, "energy_eV": 0.41, "by_charge_with_fermi_level_at_valence_band_top_eV": {"+1": -1.55}}, "rev-vdW-DF2": {"program": "VASP, shifted towards our DFT code", "charge": 1, "energy_eV": 0.51}, "agreement": {"on_the_sign": "they agree", "spread_eV": 0.1, "spread_as_percent_of_the_mean_size": 22}}, "explaining_quantities": {"about": "These are for the first supercell, and the charges that came out stable, except those whose energy is only an estimate. Each functional relaxes from the last one's structure, and stops once it's predicted to gain under 8 meV more (16 in r²SCAN, after its first step), so distances may be a few hundredths of an Å off its own minimum, or still the last one's. One k-point can split bonds that should be equal, by as much as 6% for a soft centre in a narrow gap, and so a splitting of that size doesn't show a real distortion. A guest's move off its site may be false too. Orbitals are Kohn–Sham ones at the supercell's one k-point, which misses the band edges, and count from that functional's own valence-band top with no correction for the cell's charge, so they aren't transition levels. The nearest atoms needn't all be bonded.", "host_band_edges_on_r²SCAN's_structure_with_the_mean_potentials_aligned": {"r²SCAN": {"valence_band_top_eV": 0.0, "conduction_band_bottom_eV": 2.99}, "HSE06": {"valence_band_top_eV": -0.43, "conduction_band_bottom_eV": 3.45}}, "host_static_permittivity_in_r²SCAN_principal_values": [30.0, 177.4, 177.4], "r²SCAN": {"moments_and_shares": "within VASP's atomic spheres", "nearest_atoms_of_the_replaced_atom_Å": {"O": [1.9, 1.9, 1.9, 2.07, 2.07, 2.07]}, "by_charge": {"+1": {"no_atom_moved_in_this_functional": true, "nearest_atoms_Å": {"O": [1.93, 1.93, 1.94, 2.04, 2.05, 2.05]}, "guest_off_its_site_Å": 0.04, "largest_move_of_a_host_atom_Å": 0.16, "the_cell's_moment_μB": 0, "highest_filled_orbital": {"eV": -0.3, "percent_on_the_guest": 0}, "lowest_empty_orbital": {"eV": 3.05, "percent_on_the_guest": 8}}, "0": {"is_settled": false, "nearest_atoms_Å": {"O": [1.92, 1.92, 1.93, 2.05, 2.06, 2.06]}, "guest_off_its_site_Å": 0.02, "largest_move_of_a_host_atom_Å": 0.19, "percent_of_the_trapped_carrier_on_the_guest": 0}}}, "HSE06": {"moments_and_shares": "Hirshfeld's and Voronoi's, in our DFT code", "nearest_atoms_of_the_replaced_atom_Å": {"O": [1.88, 1.88, 1.89, 2.09, 2.09, 2.09]}, "by_charge": {"+1": {"is_settled": false, "nearest_atoms_Å": {"O": [1.9, 1.91, 1.91, 2.06, 2.07, 2.07]}, "guest_off_its_site_Å": 0.04, "largest_move_of_a_host_atom_Å": 0.16, "the_cell's_moment_μB": 0, "highest_filled_orbital": {"eV": -0.29, "percent_on_the_guest": 0}, "lowest_empty_orbital": {"eV": 4.02, "percent_on_the_guest": 9}}, "0": {"is_settled": false, "nearest_atoms_Å": {"O": [1.9, 1.9, 1.91, 2.05, 2.07, 2.08]}, "guest_off_its_site_Å": 0.04, "largest_move_of_a_host_atom_Å": 0.21, "the_cell's_moment_μB": 1, "moment_on_the_guest_μB": 0.0, "highest_filled_orbital": {"eV": 2.2, "percent_on_the_guest": 0}, "lowest_empty_orbital": {"eV": 3.9, "percent_on_the_guest": 16}}}}, "DD-RSH-CAM": {"moments_and_shares": "Hirshfeld's and Voronoi's, in our DFT code", "nearest_atoms_of_the_replaced_atom_Å": {"O": [1.88, 1.88, 1.88, 2.09, 2.09, 2.1]}, "by_charge": {"+1": {"is_settled": false, "nearest_atoms_Å": {"O": [1.9, 1.9, 1.9, 2.07, 2.07, 2.07]}, "guest_off_its_site_Å": 0.03, "largest_move_of_a_host_atom_Å": 0.17, "the_cell's_moment_μB": 0, "highest_filled_orbital": {"eV": -0.29, "percent_on_the_guest": 0}, "lowest_empty_orbital": {"eV": 4.63, "percent_on_the_guest": 16}}, "0": {"is_settled": false, "nearest_atoms_Å": {"O": [1.9, 1.9, 1.91, 2.06, 2.07, 2.08]}, "guest_off_its_site_Å": 0.03, "largest_move_of_a_host_atom_Å": 0.21, "the_cell's_moment_μB": 1, "moment_on_the_guest_μB": 0.0, "highest_filled_orbital": {"eV": 1.47, "percent_on_the_guest": 0}, "lowest_empty_orbital": {"eV": 4.45, "percent_on_the_guest": 23}}}}}, "structure": {"host": {"relaxed_in": "r²SCAN", "relaxed_by": "our DFT code", "cell": {"a": 5.734, "c": 14.243}, "sites": [["Pb", "3a", 0, 0, 0], ["Pb", "3a", 0, 0, 0.4975], ["Zr", "3a", 0, 0, 0.7297], ["Ti", "3a", 0, 0, 0.2297], ["O", "9b", 0.1667, 0.8333, 0.2936], ["O", "9b", 0.1768, 0.8232, 0.7988]], "starting_structure": "a calculated one from the Materials Project"}, "defect_in_r²SCAN": {"supercell_vectors_Å": [[5.734, -6.621, -4.748], [-2.867, 8.276, -4.748], [5.734, 6.621, 4.748]], "the_16_nearest_atoms_from_the_guest_by_charge_Å": {"+1": [["O", 1.44, -0.83, 0.98], ["O", -1.44, -0.83, 0.98], ["O", -0.01, 1.68, 0.97], ["O", 0.0, -1.54, -1.35], ["O", -1.35, 0.77, -1.34], ["O", 1.34, 0.78, -1.34], ["Pb", 0.01, 0.04, -3.34], ["Pb", -2.99, -1.72, -0.92], ["Pb", 3.0, -1.71, -0.92], ["Pb", 0.01, 3.47, -0.94], ["Pb", 0.0, -3.35, 1.52], ["Pb", -2.91, 1.67, 1.52], ["Pb", 2.92, 1.69, 1.52], ["Pb", 0.0, 0.0, 3.86], ["Zr", 0.0, -3.3, -2.33], ["Zr", -2.88, 1.65, -2.33]], "0, not settled": [["O", 1.42, -0.83, 0.98], ["O", -1.42, -0.84, 0.98], ["O", -0.01, 1.66, 0.98], ["O", 0.01, -1.54, -1.35], ["O", -1.35, 0.77, -1.35], ["O", 1.34, 0.79, -1.36], ["Pb", 0.02, 0.04, -3.34], ["Pb", 3.05, -1.64, -0.93], ["Pb", -3.03, -1.68, -0.92], ["Pb", 0.02, 3.51, -0.96], ["Pb", -0.01, -3.35, 1.51], ["Pb", -2.94, 1.67, 1.5], ["Pb", 2.93, 1.72, 1.5], ["Pb", -0.01, -0.02, 3.85], ["Zr", 0.0, -3.3, -2.34], ["Zr", -2.87, 1.65, -2.36]]}}}, "notes": {"on all the methods": ["Charges from +1 to −1 were calculated, in a supercell of 60 atoms whose images lie 10.0 Å apart. There, at one mean-value k-point, away from Γ, VASP relaxed 16 defect structures with PBEsol, and then, with r²SCAN, the best at each charge that the defect held. A relaxation stops, often at its first step in the second functional, once it is predicted to gain under 4 meV more in the first or 8 meV in the second (16 after its first step), and that gain is counted. One that runs out of steps may have up to 50 meV left. The size correction (after Kumagai and Oba) uses a static permittivity of 30 to 177 by axis. Of the structures in PBEsol, 4 began from random distortions, at a charge of +1. Where PBEsol left other forms near the best there, the lowest few were relaxed in r²SCAN too. That stage found no clearly lower state that is counted.", "Only the nearest neighbours are listed, so longer bonds may be left out.", "Every value leaves out spin–orbit coupling, which in r²SCAN narrows the host's gap by 0.03 eV (1%).", "The host was relaxed with its symmetry kept. On a coarser k-mesh that both codes took, VASP's gap with the supercell's PAW files differs from our DFT code's in HSE06 by −0.056 eV (−1.4%), and in DD-RSH-CAM by +0.013 eV (+0.3%). The conduction-band bottom is set by our DFT code's gap, so depths below it from VASP's cells would change by as much against VASP's own.", "DD-RSH-CAM's share of exact exchange comes from the electronic permittivity in r²SCAN, and wasn't made self-consistent. Fitted to the screening in the random-phase approximation on r²SCAN's bands, its inverse range is 1.40 Å⁻¹.", "The search can still miss a lower structure. In 91 settled defects of a random sample, twelve further random starting structures at each charge that they held lowered the least energy at some Fermi level by over 0.1 eV in 11, in r²SCAN's first supercell. The median of those falls was 0.4 eV (17% of the gap), and the largest 1.9 eV. Counting unstable charges too, 27 of 424 states fell by over 0.1 eV. This record's values include no such further random structures.", "To scale any error here, 0.1 eV is 2.6% of this crystal's gap in HSE06. The tests and other runs of ours that the methods' notes cite mostly used earlier builds of the programs."], "on r²SCAN": ["Aligned by the mean electrostatic potential, HSE06's valence-band top lies 0.43 eV below r²SCAN's, and its conduction-band bottom 0.46 eV above r²SCAN's, whose gap is 2.99 eV with the supercell's settings. Unless it is said below, a deep level stays put while those edges move, so its depth changes by that edge's shift.", "With r²SCAN, VASP also relaxed the states that are stable or nearly so in a larger supercell, of 130 atoms whose images lie 12.8 Å apart, and corrected them likewise. That changed their energies by 0.00 eV at +1 and −0.06 eV at 0 with the electron trapped. The results include those changes, while the structures and the relaxation that follows a capture are the first cell's. Any other charge takes the change of the nearest one that was repeated without a trapped carrier. Counting from the valence-band top, the first cell alone gave (+1/0) at 3.47 eV. Not all of that is settled.", "It isn't known whether the defect can turn negative.", "At a charge of +1, it has 6 O at 1.93 to 2.05 Å, where Ti had 6 O at 1.89 to 2.09 Å. At a charge of 0 the defect has the localised electron. 83% of its orbital is on one Ti. The Ti's 6 bonds to O, of 1.90 to 2.09 Å, lengthen by between 0.01 and 0.13 Å.", "These energies put the crystal 31 meV per atom above its competing phases of other formulas, so it is taken as level with them, which narrows the chemical potentials' range or fixes them.", "The following capture's numbers are only for information, and aren't settled, since the energy of one of its two charges isn't. At a charge of 0 the defect can capture a hole from the valence-band top, which frees 3.42 eV. The atoms then move, by 2.8 amu^½ Å in mass-weighted distance, and give 0.72 eV to phonons, so the emission peaks at 2.70 eV. Of that relaxation, 0.26 eV is the correction for the cell's size, mostly for the ions' polarisation beyond it. The motion and its forces are only those within the cell. By the forces that set off that motion, the phonons' mean energy is 79 meV, and so the Huang–Rhys factor is 9.1. That makes the band 0.56 eV wide at half its height in the cold, and 0.59 eV at 300 K. The two states' parabolas cross 2.5 eV up, which is the classical barrier to capture without light. Any error in HSE06's gap passes into these energies.", "Where Nb has a partly filled d or f shell, its levels are less sure, since r²SCAN misplaces such a shell. At a charge of −1 the extra electrons spread widely from each of the search's usual starting structures that settled in PBEsol, whose conduction band lies too low. So four distorted starting structures were relaxed again at a k-point where that band lies 0.11 eV higher. None gave a settled structure with those electrons localised in the gap. A DX centre isn't ruled out.", "An electron traps itself beside it by 0.46 eV, and in the perfect crystal by 0.39 eV, so the defect hardly binds it, and the energy and levels at a charge of 0 aren't counted.", "These numbers aren't settled, and are only for information. With the Fermi level at the valence-band top, the formation energy came out at 1.10 eV at a charge of 0. A localised carrier's energy is from an orbital of the distorted cell without it, and moves with its band edge from r²SCAN to HSE06. Counted from the valence-band top, the runs put the level (+1/0) at 3.42 eV.", "O₂ is taken as no richer than at 1000 K and 1 bar, and all else is at 0 K. With the Fermi level less than 2.32 eV above the valence-band top its energy is below zero, so it would form until it had pushed the Fermi level back.", "In such a compound of Pb and Ti, HSE06's gap may be too wide as well as too narrow, and the levels' depths err with it. The edges' error also passes into the formation energies of charged states, and of those with a shallow or localised carrier.", "The chemical potentials rest on energies at 0 K in r²SCAN, by our DFT code, of the elements, the host and any competing phases, each relaxed within its symmetry and searched for lower magnetic states in small cells. Those phases were picked from lists of known and predicted crystals by earlier calculations and learned potentials' estimates, so one may have been missed. Unmeasured cells that seem to be only the host with a little of the guest weren't counted.", "The potentials depend on a compound of which our lists have no measured structure. If it isn't really so stable, the defect would usually cost less."], "on HSE06": ["Our DFT code then relaxed the perfect cell and two of the defect's structures in HSE06, on the same lattice. The perfect cell's atoms moved by up to 0.04 Å, which gained 0.07 eV, and the defect's structures were given the same moves beforehand. The valence-band top and the gap of 3.92 eV are HSE06's by our DFT code for the crystal's own cell, whose atoms were relaxed likewise, but on a k-mesh and with its symmetry kept. That widened the gap by 0.04 eV.", "The study in r²SCAN has these doubts. An electron traps itself beside it by 0.46 eV, and in the perfect crystal by 0.39 eV, so the defect hardly binds it, and the energy and levels at a charge of 0 aren't counted. The hybrid started only from its structures, so a level beside a charge of 0 isn't settled here either.", "At each structure's end our DFT code searched for a lower electronic state, with the net spin free. The atoms were held in that search, so it can miss a state that is lower only once they have moved. For the states that count it found none more than 0.03 eV lower.", "With r²SCAN, VASP also relaxed the states that are stable or nearly so in a larger supercell, of 130 atoms whose images lie 12.8 Å apart, and corrected them likewise. That changed their energies by 0.00 eV at +1 and −0.06 eV at 0. HSE06 wasn't run in that cell, and its energies at those charges are given the same changes. Any other charge takes the change of the nearest one that was repeated without a trapped carrier. Where its own electron is spread and not trapped, that state takes the change of the one without it.", "As the Fermi level rises through the gap, the defect's charge seems to go from +1 to 0. (+1/0) isn't settled, and came out 3.26 eV above the valence-band top and 0.66 eV below the conduction-band bottom. No negative state was found to be stable in the gap (but no starting structure put a second electron into the first one's distortion).", "Counting from the valence-band top, the study from r²SCAN's energies, in HSE06's gap of 3.88 eV on r²SCAN's structure, has (+1/0) at 3.42 eV. That study's energy at a charge of 0 isn't plain r²SCAN's, whose self-interaction tends to spread a carrier. The trapped electron's energy is taken from its orbital, as calculated in the same structure without that carrier. Not all of that study's levels are settled.", "At a charge of +1, it has 6 O at 1.90 to 2.07 Å, where Ti had 6 O at 1.87 to 2.11 Å. At a charge of 0, with one unpaired electron and 83% of the atoms' spin on one Ti, it has 6 O at 1.90 to 2.08 Å, where Ti had 6 O at 1.87 to 2.11 Å.", "The defect's own relaxation in HSE06 gained 0.01 eV at +1 and 0.03 eV at 0. With self-interaction taken out, the study in r²SCAN traps an electron 0.46 eV from the conduction-band bottom, at a charge of 0. Methods can differ by half an eV or more on such a carrier, even on one structure.", "The following capture's numbers are only for information, and aren't settled, since its level isn't. At a charge of 0 the defect can capture a hole from the valence-band top, which frees 3.26 eV. The atoms then move, by 3.0 amu^½ Å in mass-weighted distance, and give 0.77 eV to phonons, so the emission peaks at 2.49 eV. Of that relaxation, 0.10 eV is the correction for the cell's size, mostly for the ions' polarisation beyond it. The motion and its forces are only those within the cell. By the forces that set off that motion, the phonons' mean energy is 79 meV, and so the Huang–Rhys factor is 9.7. That makes the band 0.58 eV wide at half its height in the cold, and 0.61 eV at 300 K. The two states' parabolas cross 2.0 eV up, which is the classical barrier to capture without light. Any error in HSE06's gap passes into these energies.", "Where Nb has a partly filled d or f shell, its levels are less sure, since its starting structures and spins come from semilocal functionals, and a hybrid too can misplace such a shell. At a charge of −1 the extra electrons spread widely from each of the search's usual starting structures that settled in PBEsol, whose conduction band lies too low. So four distorted starting structures were relaxed again at a k-point where that band lies 0.11 eV higher. None gave a settled structure with those electrons localised in the gap. A DX centre isn't ruled out.", "In such a compound of Pb and Ti, HSE06's gap may be too wide as well as too narrow, and the levels' depths err with it."], "on DD-RSH-CAM": ["Our DFT code then relaxed the perfect cell and two of the defect's structures in DD-RSH-CAM, on the same lattice. The perfect cell's atoms moved by up to 0.06 Å, which gained 0.17 eV, and the defect's structures were given the same moves beforehand. The valence-band top and the gap of 4.42 eV are DD-RSH-CAM's by our DFT code for the crystal's own cell, whose atoms were relaxed likewise, but on a k-mesh and with its symmetry kept. That widened the gap by 0.05 eV. DD-RSH-CAM's share of exact exchange falls from 100% at short range to 16% at long range, which is the inverse of the crystal's electronic permittivity, and is half way between at 0.3 Å. Where a band edge is made of d levels whose shell isn't full, DD-RSH-CAM's gap can be far too wide: by 1 to 3 eV in the monoxides from MnO to NiO (Liu et al., 2020, J. Phys.: Condens. Matter 32, 015502). In our tests it is 0.7 eV too wide in TiO₂, whose shell is empty, and in LiCoO₂, whose cobalt has no moment, it is 6.5 eV where HSE06 gives 4.2.", "The study in r²SCAN has these doubts. An electron traps itself beside it by 0.46 eV, and in the perfect crystal by 0.39 eV, so the defect hardly binds it, and the energy and levels at a charge of 0 aren't counted. The hybrid started only from its structures, so a level beside a charge of 0 isn't settled here either.", "At each structure's end our DFT code searched for a lower electronic state, with the net spin free. The atoms were held in that search, so it can miss a state that is lower only once they have moved. For the states that count it found none more than 0.03 eV lower.", "With r²SCAN, VASP also relaxed the states that are stable or nearly so in a larger supercell, of 130 atoms whose images lie 12.8 Å apart, and corrected them likewise. That changed their energies by 0.00 eV at +1 and −0.06 eV at 0. DD-RSH-CAM wasn't run in that cell, and its energies at those charges are given the same changes. Any other charge takes the change of the nearest one that was repeated without a trapped carrier. Where its own electron is spread and not trapped, that state takes the change of the one without it.", "As the Fermi level rises through the gap, the defect's charge seems to go from +1 to 0. (+1/0) isn't settled, and came out 3.26 eV above the valence-band top and 1.15 eV below the conduction-band bottom. No negative state was found to be stable in the gap (but no starting structure put a second electron into the first one's distortion).", "Counting from the valence-band top, the study from r²SCAN's energies, in HSE06's gap of 3.9 eV, has (+1/0) at 3.42 eV. That puts (+1/0) 0.46 eV below HSE06's conduction-band bottom. That study's energy at a charge of 0 isn't plain r²SCAN's, whose self-interaction tends to spread a carrier. The trapped electron's energy is taken from its orbital, as calculated in the same structure without that carrier. Not all of that study's levels are settled.", "At a charge of +1, it has 6 O at 1.90 to 2.07 Å, where Ti had 6 O at 1.86 to 2.11 Å. At a charge of 0, with one unpaired electron and 85% of the atoms' spin on one Ti, it has 6 O at 1.90 to 2.08 Å, where Ti had 6 O at 1.86 to 2.11 Å.", "The defect's own relaxation in DD-RSH-CAM gained 0.01 eV at +1 and 0.06 eV at 0. With self-interaction taken out, the study in r²SCAN traps an electron 0.46 eV from the conduction-band bottom, at a charge of 0. Methods can differ by half an eV or more on such a carrier, even on one structure.", "The following capture's numbers are only for information, and aren't settled, since its level isn't. At a charge of 0 the defect can capture a hole from the valence-band top, which frees 3.26 eV. The atoms then move, by 2.9 amu^½ Å in mass-weighted distance, and give 0.79 eV to phonons, so the emission peaks at 2.47 eV. Of that relaxation, 0.07 eV is the correction for the cell's size, mostly for the ions' polarisation beyond it. The motion and its forces are only those within the cell. By the forces that set off that motion, the phonons' mean energy is 79 meV, and so the Huang–Rhys factor is 10.0. That makes the band 0.59 eV wide at half its height in the cold, and 0.62 eV at 300 K. The two states' parabolas cross 1.9 eV up, which is the classical barrier to capture without light. Any error in DD-RSH-CAM's gap passes into these energies.", "Where Nb has a partly filled d or f shell, its levels are less sure, since its starting structures and spins come from semilocal functionals, and a hybrid too can misplace such a shell. At a charge of −1 the extra electrons spread widely from each of the search's usual starting structures that settled in PBEsol, whose conduction band lies too low. So four distorted starting structures were relaxed again at a k-point where that band lies 0.11 eV higher. None gave a settled structure with those electrons localised in the gap. A DX centre isn't ruled out."]}, "run_times": ["HSE06 single point, with a search for lower states, in our DFT code, 2 runs (60 atoms): 120 to 232 s each on 8 vCPUs (AMD EPYC).", "HSE06 relaxation, with a search for lower states, in our DFT code, 3 runs (60 atoms): 218 to 1,011 s each on 8 vCPUs (AMD EPYC).", "HSE06 band edges of the host in our DFT code (10 atoms): 26 s on 16 vCPUs (AMD EPYC).", "HSE06 relaxation of the host's own cell in our DFT code (10 atoms): 149 s on 8 vCPUs (Intel Xeon).", "HSE06 band edges of the host in our DFT code (10 atoms): 80 s on 8 vCPUs (Intel Xeon).", "DD-RSH-CAM single point, with a search for lower states, in our DFT code, 2 runs (60 atoms): 195 to 562 s each on 8 vCPUs (AMD EPYC, Intel Xeon).", "DD-RSH-CAM relaxation, with a search for lower states, in our DFT code, 3 runs (60 atoms): 348 to 2,006 s each on 8 vCPUs (AMD EPYC, Intel Xeon).", "DD-RSH-CAM band edges of the host in our DFT code (10 atoms): 46 s on 16 vCPUs (AMD EPYC).", "DD-RSH-CAM relaxation of the host's own cell in our DFT code (10 atoms): 126 s on 8 vCPUs (AMD EPYC).", "DD-RSH-CAM band edges of the host in our DFT code (10 atoms): 94 s on 8 vCPUs (AMD EPYC).", "HSE06 single point of a reference in our DFT code, 2 runs (1 to 2 atoms): 20 to 37 s each on 8 vCPUs (AMD EPYC).", "r²SCAN single point, with a search for lower states, in our DFT code, 3 runs (60 atoms): 36 to 129 s each on 8 vCPUs (AMD EPYC, Intel Xeon).", "r²SCAN single point of a reference in our DFT code, 2 runs (1 to 2 atoms): 5 to 6 s each on 8 vCPUs (AMD EPYC)."]}